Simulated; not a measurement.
{"formula": "Y2Zr8O19", "space_group": "P-4m2", "property": "surface energy and band edges", "of": {"face": "(0 0 1)", "terminations": ["O, with Zr at 1.07 Å, O at 2.15 Å, O at 2.57 Å and Zr at 3.65 Å beneath it as cut", "O, with Y at 1.02 Å beneath it as cut"]}, "method": {"name": "r²SCAN on a slab, with HSE06 for the band edges that are marked so", "program": "dft", "known_error": "In our tests on ten faces, ionisation energies were on average 0.4 eV off in HSE06 and 0.8 in r²SCAN, and up to 1.1 and 1.7 too low (MgO), and seven faces' affinities 0.3 and 0.4 eV off on average, and up to 0.9 and 1.2; the surface energy is untested."}, "notes": ["The band edges are the crystal's own, and leave out the face's states in the gap, which either side may hold.", "The cut breaks 15.2 Y–O (2.32 Å) and 15.2 Zr–O (2.35 Å) bonds per nm², for the two new faces together.", "The slab's two sides differ, so its energy and stress are their means, and any pair of numbers is in the order of the terminations.", "The slab is bare and stoichiometric. A learned potential (PET-OMat) chose its cut and starting positions, from which r²SCAN relaxed it, with its middle held. A reconstruction may have been missed.", "The remaining notes are on the crystal's structure and ground state.", "The gap in r²SCAN is typically 20 to 30% too narrow, by our tests."], "caution": "Some of these results are doubtful; see the notes after them.", "values": {"mean_surface_energy_J_per_m2": 1.57, "ionisation_energy_eV": [7.59, 7.8], "electron_affinity_eV": [4.88, 5.09], "ionisation_energy_hse06_eV": [8.37, 8.57], "electron_affinity_hse06_eV": [4.69, 4.89], "filled_surface_states_above_valence_top_eV": 0.3, "mean_tensile_surface_stress_averaged_over_directions_N_per_m": 1.9, "outer_atoms_move_out_from_slab_middle_A": [{"O": -0.01}, {"O": -0.26}]}, "structure": {"cell": {"a": 3.623, "c": 26.03}, "sites": [["Y", "2g", 0, 0.5, 0.4415], ["Zr", "2g", 0, 0.5, 0.0488], ["Zr", "2g", 0, 0.5, 0.2454], ["Zr", "2g", 0, 0.5, 0.6555], ["Zr", "2g", 0, 0.5, 0.8532], ["O", "1a", 0, 0, 0], ["O", "1b", 0.5, 0.5, 0], ["O", "1c", 0.5, 0.5, 0.5], ["O", "2e", 0, 0, 0.1017], ["O", "2e", 0, 0, 0.2028], ["O", "2e", 0, 0, 0.3031], ["O", "2e", 0, 0, 0.4022], ["O", "2f", 0.5, 0.5, 0.0942], ["O", "2f", 0.5, 0.5, 0.1898], ["O", "2f", 0.5, 0.5, 0.287], ["O", "2f", 0.5, 0.5, 0.3855]], "relaxed_in": "r²SCAN", "starting_structure": "a calculated one from the Alexandria database", "slab": {"atoms": 58, "thickness_A": 52.1, "surface_cell": {"a": 3.62, "b": 3.62, "gamma": 90.0}}}, "ground_state": {"method": "r²SCAN", "program": "dft", "energy_above_hull_meV_per_atom": 103, "magnetic_order": "none"}, "notes_on_the_results": {"notes": ["The surface stress isn't converged with thickness: a thinner slab gives 2.1 N/m.", "Another cut of this face gives 1.51 J/m², as the mean of its two sides."]}, "run_times": {"this_property": ["The learned potential PET-OMat, first guess at the structure, which DFT may not use (29 atoms): 10 s on 4 vCPUs (AMD EPYC).", "The learned potential PET-OMat, screening and relaxations of candidate slabs, 6 runs: from 2.0 min (at most 128 atoms, 1 face) to 11 min (at most 200 atoms, 6 faces) on 16 vCPUs (AMD EPYC), summing to 31 min.", "r²SCAN single point, 18 runs: from 17 s (58 atoms, 36 k-points, cell with vacuum) to 14 min (145 atoms, 45 k-points, cell with vacuum) on 16 vCPUs, summing to 64 min.", "r²SCAN single point, 9 runs (29 atoms): from 9 s (16 k-points, cell with vacuum) to 44 s (36 k-points, cell with vacuum) on 4 vCPUs, summing to 3.5 min.", "r²SCAN relaxation in a fixed cell, 4 runs (25 k-points, cell with vacuum): from 18 s (58 atoms, 5 steps) to 38 s (29 atoms, 6 steps) on 16 vCPUs, summing to 1.9 min.", "r²SCAN single point with band energies, 2 runs (58 atoms, 36 k-points, bands at 39 k-points, cell with vacuum): 33 to 34 s each on 16 vCPUs (AMD EPYC).", "r²SCAN single point with band energies, 2 runs (29 atoms, bands at 1 k-point): 19 s (32 k-points) and 21 s (49 k-points) on 4 vCPUs (Intel Xeon).", "HSE06 single point with band energies (29 atoms, 49 k-points, bands at 4 k-points): 81 s on 16 vCPUs (Intel Xeon).", "HSE06 single point, 2 runs (29 atoms, 16 k-points, cell with vacuum): 28 to 51 s each on 16 vCPUs.", "Together these used 27 vCPU-hours.", "These runs were for 7 cuts of its faces together."]}}